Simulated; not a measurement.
{"material": "PtSn₄ on AlGaSb₂(110)", "family": "metallic compounds on III–V and II–VI semiconductors", "design": {"semiconductor": "AlGaSb2", "face": "(110)", "contact": "PtSn4"}, "name": "PtSn₄ on AlGaSb₂(110)", "semiconductor": "AlGaSb2", "semiconductor_face": "(110)", "contact": "PtSn4", "contact_structure": "relaxed from COD 1522862", "contact_space_group": "Ccce", "spin": "none, so any magnetic order is left out", "terminating_element": null, "segregated_element": null, "method": "Periodic cells of alternating semiconductor and contact, each with two interfaces and its own orientation of the contact, which takes the strain. The learned potential PET-MAD chose each cell's endings and arrangement. Our DFT code then relaxed all but the semiconductor's middle in r²SCAN (PAW, 480 eV). A barrier joins r²SCAN's Fermi level to the bulk's HSE06 band edges through the electrostatic potential in that middle, with spin–orbit coupling in the valence edge. It and the interface energy are means of the cell's two interfaces. The interface energy is against the bulk semiconductor and the strained contact, whose strain energy is the learned potential's, at the chemical potentials given, which are in the middle of any range that is left free, and against the pure element for any added atoms. That with no reservoir has each cell at the potentials that favour it least, of those that the two crystals allow with the difference between the two mixed elements held as given. A relaxation has settled once its forces are under 0.12 eV/Å and the next step promises under 0.03 eV, or once they are under 0.35 eV/Å and two steps have gained under 0.03 eV.", "check_against_measurements": {"summary": "This method failed its comparison with measurements on such contacts. Against 47 published barriers of cleanly laid contacts on III–V crystals, nearly all pure metals and two on an antimony-covered face, it was 0.30 eV off (root mean square), and 0.19 eV too low on average. The difference between two contacts on one crystal was 0.22 eV off, which is worse than the 0.17 eV of predicting none, though the difference between two semiconductors under one metal did beat that. These compounds, the ordered alloys and interface energies are unchecked. So these values are this method's, and aren't known to be a real contact's.", "properties": {}}, "notes": ["every interface is clean and at 0 K; the search lets the outer 3 to 4 Å of each crystal mix, which for a reactive metal can take up most or all of the contact, as that may be only 11 Å thick", "the search is short and can miss the lowest arrangement, and the barriers have no image lowering or band bending", "the k-mesh is shifted to leave out the zone's centre, so states at a band's very edge aren't sampled; a negative barrier means that the Fermi level lies in the band, and its size is rough", "VASP supplied the band edges' small steps from the k-mesh to the true extrema, and the spin–orbit shift", "the two mixed elements' chemical potentials differ as the energies of formation of AlSb and GaSb do, or as nearly as the contact allows", "AlGaSb₂ is an ordered crystal, which stands for the alloy with equal parts", "a parent compound's calculated gap is 0.2 to 0.4 eV too narrow, so this crystal's is probably narrower than the real alloy's"], "electron_barrier_eV": 0.52, "hole_barrier_eV": 0.32, "hse06_band_gap_eV": 0.85, "interface_energy_J_per_m2": 0.45, "interface_energy_with_no_reservoir_J_per_m2": 0.64, "values_are": "means over the cells", "cells_without_a_result": 0, "barrier_standard_error_eV": 0.07, "barrier_standard_error_is": "from the 0.14 eV by which such a contact's cells usually scatter", "chemical_potentials_against_the_elements_eV": {"Al": -0.3, "Ga": -0.23, "Sb": -0.23, "Pt": -0.8, "Sn": -0.2}, "cells": [{"contact_face": "(010)", "contact_strains_percent": [1.6, -4.9], "area_angstrom2": 80.4, "formula": "Al19Ga18Pt13Sb36Sn38", "electron_barrier_eV": 0.51, "hole_barrier_eV": 0.34, "interface_energy_J_per_m2": 0.39, "k_mesh": [4, 2, 1], "largest_force_eV_per_angstrom": 0.055, "relaxation_settled": true, "thickest_mixed_layer_angstrom": 0.7, "contact_atoms": 51, "contact_atoms_over_3.6_angstrom_from_the_semiconductors": 35, "structure_from_the_learned_potential": {"lattice_angstrom": [[0.0, 6.152, 0.0], [-13.075, 0.0, 0.0], [5.433, -0.453, 41.475]], "species": ["Sn", "Sn", "Sn", "Sn", "Sn", "Sn", "Sn", "Sn", "Pt", "Pt", "Pt", "Pt", "Sn", "Sn", "Sn", "Sn", "Sn", "Sn", "Ga", "Sb", "Ga", "Ga", "Sb", "Sb", "Al", "Sb", "Sb", "Sb", "Al", "Al", "Ga", "Sb", "Ga", "Sb", "Ga", "Sb", "Sb", "Al", "Sb", "Al", "Sb", "Al", "Ga", "Sb", "Ga", "Sb", "Ga", "Sb", "Sb", "Al", "Sb", "Al", "Sb", "Al", "Ga", "Sb", "Ga", "Sb", "Ga", "Sb", "Sb", "Al", "Sb", "Al", "Sb", "Al", "Ga", "Sb", "Ga", "Sb", "Ga", "Sb", "Al", "Sb", "Sb", "Al", "Sb", "Al", "Ga", "Sb", "Sb", "Ga", "Ga", "Sb", "Sb", "Sb", "Sb", "Pt", "Al", "Al", "Al", "Al", "Pt", "Pt", "Pt", "Pt", "Sn", "Sn", "Sn", "Sn", "Sn", "Sn", "Sn", "Sn", "Sn", "Sn", "Sn", "Sn", "Sn", "Sn", "Sn", "Sn", "Pt", "Pt", "Pt", "Pt", "Sn", "Sn", "Sn", "Sn", "Sn", "Sn", "Sn", "Sn"], "cartesian_positions_angstrom": [[-3.643, 2.977, -17.674], [-2.534, 6.052, -17.563], [-12.425, 4.871, -17.551], [-6.846, 1.768, -17.526], [-9.111, 5.859, -17.513], [-10.157, 2.693, -17.463], [-5.861, 5.009, -17.337], [-0.281, 1.913, -17.208], [-8.003, 3.786, -16.205], [-4.613, 0.931, -16.102], [-1.601, 4.036, -16.072], [-11.245, 0.6, -15.99], [-2.777, 2.201, -14.603], [-6.03, 2.826, -14.611], [-3.95, 5.013, -14.474], [-9.51, 5.153, -14.474], [-12.795, 5.056, -14.411], [-11.075, 2.656, -14.315], [-8.759, 6.167, -12.082], [-6.481, 1.437, -12.08], [-4.272, 6.037, -11.991], [-13.037, 0.012, -11.979], [-2.175, 1.504, -11.889], [-10.886, 1.567, -11.731], [-6.55, 3.005, -9.89], [-8.668, 4.634, -9.874], [-4.393, 4.566, -9.804], [-0.02, 4.655, -9.787], [-2.182, 3.12, -9.77], [-10.887, 3.196, -9.676], [-8.683, 6.135, -7.647], [-6.536, 1.549, -7.648], [-4.377, 6.142, -7.634], [-2.191, 1.532, -7.629], [-0.003, 0.026, -7.606], [-10.871, 1.526, -7.606], [-8.716, 4.62, -5.448], [-10.896, 3.076, -5.448], [-4.358, 4.62, -5.448], [-6.537, 3.076, -5.448], [0.0, 4.62, -5.448], [-2.179, 3.076, -5.448], [-8.716, 0.0, -3.269], [-10.896, 1.532, -3.269], [-4.358, 0.0, -3.269], [-6.537, 1.532, -3.269], [0.0, 0.0, -3.269], [-2.179, 1.532, -3.269], [-8.716, 4.62, -1.09], [-10.896, 3.076, -1.09], [-4.358, 4.62, -1.09], [-6.537, 3.076, -1.09], [0.0, 4.62, -1.09], [-2.179, 3.076, -1.09], [-8.716, 0.0, 1.09], [-10.896, 1.532, 1.09], [-4.358, 0.0, 1.09], [-6.537, 1.532, 1.09], [0.0, 0.0, 1.09], [-2.179, 1.532, 1.09], [-8.716, 4.62, 3.269], [-10.896, 3.076, 3.269], [-4.358, 4.62, 3.269], [-6.537, 3.076, 3.269], [0.0, 4.62, 3.269], [-2.179, 3.076, 3.269], [-8.716, 0.0, 5.448], [-10.896, 1.532, 5.448], [-4.358, 0.0, 5.448], [-6.537, 1.532, 5.448], [0.0, 0.0, 5.448], [-2.179, 1.532, 5.448], [-6.514, 3.201, 7.526], [-0.033, 4.512, 7.559], [-8.726, 4.631, 7.613], [-10.875, 3.054, 7.63], [-4.303, 4.652, 7.643], [-2.206, 2.972, 7.739], [-0.121, 6.054, 9.681], [-6.557, 1.774, 9.712], [-10.952, 1.399, 9.721], [-8.596, 0.049, 9.778], [-4.512, 0.037, 9.83], [-2.218, 1.506, 10.066], [-10.102, 3.904, 11.331], [-5.577, 4.781, 11.859], [-12.834, 4.661, 11.929], [-8.193, 5.569, 12.202], [-7.408, 1.792, 12.312], [-10.216, 1.005, 12.471], [-0.898, 2.106, 12.537], [-4.441, 2.413, 12.788], [-9.087, 3.117, 13.642], [-12.384, 0.436, 13.706], [-5.749, 0.53, 13.754], [-2.518, 3.191, 14.09], [-7.999, 5.376, 14.975], [-11.14, 4.506, 15.066], [-1.361, 5.384, 15.123], [-4.716, 4.501, 15.14], [-6.956, 2.424, 15.275], [-10.274, 1.359, 15.338], [-0.25, 2.375, 15.392], [-3.633, 1.175, 15.394], [-3.665, 2.38, 18.134], [-10.184, 2.396, 18.129], [-6.943, 1.39, 18.096], [-0.377, 1.342, 18.158], [-7.971, 4.5, 18.006], [-1.44, 4.488, 18.055], [-4.742, 5.427, 18.067], [-11.247, 5.409, 18.019], [-5.859, 3.394, 19.611], [-12.378, 3.415, 19.591], [-9.113, 0.333, 19.573], [-2.584, 0.326, 19.614], [-7.994, 2.312, 21.209], [-1.471, 2.356, 21.118], [-4.758, 1.364, 21.131], [-11.289, 1.344, 21.066], [-3.709, 4.447, 21.106], [-10.218, 4.453, 21.095], [-6.982, 5.42, 21.085], [-0.447, 5.39, 21.163]]}, "structure_relaxed_in_r2scan": {"lattice_angstrom": [[0.0, 6.152, 0.0], [-13.075, 0.0, 0.0], [5.401, -0.429, 41.446]], "species": ["Sn", "Sn", "Sn", "Sn", "Sn", "Sn", "Sn", "Sn", "Pt", "Pt", "Pt", "Pt", "Sn", "Sn", "Sn", "Sn", "Sn", "Sn", "Ga", "Sb", "Ga", "Ga", "Sb", "Sb", "Al", "Sb", "Sb", "Sb", "Al", "Al", "Ga", "Sb", "Ga", "Sb", "Ga", "Sb", "Sb", "Al", "Sb", "Al", "Sb", "Al", "Ga", "Sb", "Ga", "Sb", "Ga", "Sb", "Sb", "Al", "Sb", "Al", "Sb", "Al", "Ga", "Sb", "Ga", "Sb", "Ga", "Sb", "Sb", "Al", "Sb", "Al", "Sb", "Al", "Ga", "Sb", "Ga", "Sb", "Ga", "Sb", "Al", "Sb", "Sb", "Al", "Sb", "Al", "Ga", "Sb", "Sb", "Ga", "Ga", "Sb", "Sb", "Sb", "Sb", "Pt", "Al", "Al", "Al", "Al", "Pt", "Pt", "Pt", "Pt", "Sn", "Sn", "Sn", "Sn", "Sn", "Sn", "Sn", "Sn", "Sn", "Sn", "Sn", "Sn", "Sn", "Sn", "Sn", "Sn", "Pt", "Pt", "Pt", "Pt", "Sn", "Sn", "Sn", "Sn", "Sn", "Sn", "Sn", "Sn"], "cartesian_positions_angstrom": [[-3.647, 2.991, -17.65], [-2.535, 6.069, -17.567], [-12.452, 4.858, -17.553], [-6.854, 1.763, -17.5], [-9.124, 5.848, -17.52], [-10.118, 2.672, -17.461], [-5.902, 5.016, -17.372], [-0.289, 1.9, -17.197], [-8.003, 3.787, -16.164], [-4.623, 0.929, -16.11], [-1.63, 4.058, -16.048], [-11.245, 0.594, -15.994], [-2.783, 2.185, -14.612], [-6.042, 2.779, -14.592], [-3.997, 4.998, -14.482], [-9.498, 5.204, -14.474], [-12.808, 5.091, -14.426], [-11.064, 2.666, -14.323], [-8.756, 6.157, -12.06], [-6.479, 1.43, -12.055], [-4.276, 6.025, -11.998], [-13.034, 0.0, -11.98], [-2.172, 1.493, -11.889], [-10.885, 1.547, -11.739], [-6.543, 3.009, -9.876], [-8.675, 4.629, -9.86], [-4.388, 4.577, -9.797], [-0.011, 4.661, -9.781], [-2.175, 3.124, -9.774], [-10.891, 3.176, -9.684], [-8.688, 6.136, -7.645], [-6.539, 1.538, -7.642], [-4.376, 6.142, -7.634], [-2.192, 1.528, -7.631], [-0.005, 0.027, -7.606], [-10.876, 1.522, -7.601], [-8.716, 4.62, -5.448], [-10.896, 3.076, -5.448], [-4.358, 4.62, -5.448], [-6.537, 3.076, -5.448], [0.0, 4.62, -5.448], [-2.179, 3.076, -5.448], [-8.716, 0.0, -3.269], [-10.896, 1.532, -3.269], [-4.358, 0.0, -3.269], [-6.537, 1.532, -3.269], [0.0, 0.0, -3.269], [-2.179, 1.532, -3.269], [-8.716, 4.62, -1.09], [-10.896, 3.076, -1.09], [-4.358, 4.62, -1.09], [-6.537, 3.076, -1.09], [0.0, 4.62, -1.09], [-2.179, 3.076, -1.09], [-8.716, 0.0, 1.09], [-10.896, 1.532, 1.09], [-4.358, 0.0, 1.09], [-6.537, 1.532, 1.09], [0.0, 0.0, 1.09], [-2.179, 1.532, 1.09], [-8.716, 4.62, 3.269], [-10.896, 3.076, 3.269], [-4.358, 4.62, 3.269], [-6.537, 3.076, 3.269], [0.0, 4.62, 3.269], [-2.179, 3.076, 3.269], [-8.716, 0.0, 5.448], [-10.896, 1.532, 5.448], [-4.358, 0.0, 5.448], [-6.537, 1.532, 5.448], [0.0, 0.0, 5.448], [-2.179, 1.532, 5.448], [-6.492, 3.193, 7.529], [-0.02, 4.526, 7.548], [-8.71, 4.62, 7.605], [-10.874, 3.057, 7.623], [-4.295, 4.678, 7.651], [-2.198, 2.989, 7.735], [-0.1, 6.036, 9.679], [-6.553, 1.745, 9.716], [-10.916, 1.371, 9.693], [-8.574, 0.041, 9.749], [-4.476, 0.05, 9.846], [-2.171, 1.518, 10.07], [-10.086, 3.883, 11.328], [-5.548, 4.802, 11.871], [-12.816, 4.655, 11.908], [-8.225, 5.583, 12.188], [-7.397, 1.782, 12.324], [-10.209, 0.998, 12.501], [-0.907, 2.134, 12.556], [-4.473, 2.429, 12.839], [-9.081, 3.085, 13.63], [-12.406, 0.436, 13.686], [-5.748, 0.534, 13.768], [-2.534, 3.197, 14.128], [-7.959, 5.318, 14.974], [-11.087, 4.543, 15.104], [-1.315, 5.372, 15.162], [-4.733, 4.49, 15.194], [-6.992, 2.395, 15.302], [-10.335, 1.432, 15.342], [-0.279, 2.355, 15.396], [-3.621, 1.143, 15.388], [-3.704, 2.391, 18.116], [-10.194, 2.426, 18.156], [-6.968, 1.381, 18.103], [-0.42, 1.335, 18.153], [-7.962, 4.499, 17.991], [-1.442, 4.49, 18.067], [-4.734, 5.444, 18.082], [-11.248, 5.421, 18.026], [-5.871, 3.41, 19.608], [-12.41, 3.416, 19.588], [-9.144, 0.331, 19.576], [-2.6, 0.336, 19.61], [-7.991, 2.338, 21.208], [-1.474, 2.372, 21.123], [-4.752, 1.364, 21.128], [-11.285, 1.339, 21.085], [-3.716, 4.434, 21.102], [-10.248, 4.438, 21.096], [-7.002, 5.452, 21.087], [-0.46, 5.423, 21.158]]}}, {"contact_face": "(010)", "contact_strains_percent": [1.0, -4.4], "area_angstrom2": 80.4, "formula": "Al19Ga18Pt12Sb36Sn38", "electron_barrier_eV": 0.5, "hole_barrier_eV": 0.35, "interface_energy_J_per_m2": 0.38, "k_mesh": [4, 2, 1], "largest_force_eV_per_angstrom": 0.049, "relaxation_settled": true, "thickest_mixed_layer_angstrom": 0.0, "contact_atoms": 50, "contact_atoms_over_3.6_angstrom_from_the_semiconductors": 32, "structure_from_the_learned_potential": {"lattice_angstrom": [[0.0, 6.152, 0.0], [-13.075, 0.0, 0.0], [5.541, -0.071, 41.45]], "species": ["Sn", "Sn", "Sn", "Sn", "Sn", "Sn", "Sn", "Sn", "Pt", "Pt", "Pt", "Pt", "Sn", "Sn", "Sn", "Sn", "Sn", "Sn", "Ga", "Sb", "Ga", "Sb", "Sb", "Ga", "Sb", "Al", "Sb", "Al", "Sb", "Al", "Sb", "Ga", "Ga", "Sb", "Sb", "Ga", "Sb", "Al", "Sb", "Al", "Sb", "Al", "Ga", "Sb", "Ga", "Sb", "Ga", "Sb", "Sb", "Al", "Sb", "Al", "Sb", "Al", "Ga", "Sb", "Ga", "Sb", "Ga", "Sb", "Sb", "Al", "Sb", "Al", "Sb", "Al", "Ga", "Sb", "Ga", "Sb", "Ga", "Sb", "Sb", "Al", "Sb", "Sb", "Al", "Al", "Ga", "Ga", "Sb", "Ga", "Sb", "Sb", "Sb", "Sb", "Sb", "Al", "Al", "Al", "Al", "Pt", "Pt", "Pt", "Pt", "Sn", "Sn", "Sn", "Sn", "Sn", "Sn", "Sn", "Sn", "Sn", "Sn", "Sn", "Sn", "Sn", "Sn", "Sn", "Sn", "Pt", "Pt", "Pt", "Pt", "Sn", "Sn", "Sn", "Sn", "Sn", "Sn", "Sn", "Sn"], "cartesian_positions_angstrom": [[-5.74, 4.632, -17.655], [-1.477, 2.756, -17.603], [-4.652, 1.529, -17.561], [-11.221, 1.713, -17.565], [-8.926, 5.82, -17.546], [-7.965, 2.585, -17.434], [-12.241, 4.897, -17.395], [-2.371, 5.704, -17.184], [-10.048, 3.782, -16.24], [-6.723, 0.502, -16.109], [-3.757, 3.593, -16.096], [-0.294, 0.86, -15.991], [-6.18, 2.631, -14.572], [-8.207, 4.866, -14.557], [-11.678, 2.546, -14.547], [-4.951, 5.365, -14.517], [-1.837, 2.635, -14.485], [-0.156, 5.031, -14.213], [-8.633, 6.121, -12.173], [-10.877, 1.459, -11.993], [-4.419, 0.03, -11.984], [-6.521, 1.615, -11.886], [-2.171, 1.465, -11.887], [-13.047, 6.1, -11.826], [-8.727, 4.686, -9.877], [-10.846, 3.074, -9.847], [-4.359, 4.629, -9.823], [-2.2, 3.085, -9.776], [0.014, 4.546, -9.729], [-6.566, 3.156, -9.745], [-10.879, 1.554, -7.648], [-8.723, 6.152, -7.636], [-4.361, 6.16, -7.626], [-6.543, 1.543, -7.628], [-2.178, 1.529, -7.622], [-13.056, 6.163, -7.608], [-8.716, 4.62, -5.448], [-10.896, 3.076, -5.448], [-4.358, 4.62, -5.448], [-6.537, 3.076, -5.448], [0.0, 4.62, -5.448], [-2.179, 3.076, -5.448], [-8.716, 0.0, -3.269], [-10.896, 1.532, -3.269], [-4.358, 0.0, -3.269], [-6.537, 1.532, -3.269], [0.0, 0.0, -3.269], [-2.179, 1.532, -3.269], [-8.716, 4.62, -1.09], [-10.896, 3.076, -1.09], [-4.358, 4.62, -1.09], [-6.537, 3.076, -1.09], [0.0, 4.62, -1.09], [-2.179, 3.076, -1.09], [-8.716, 0.0, 1.09], [-10.896, 1.532, 1.09], [-4.358, 0.0, 1.09], [-6.537, 1.532, 1.09], [0.0, 0.0, 1.09], [-2.179, 1.532, 1.09], [-8.716, 4.62, 3.269], [-10.896, 3.076, 3.269], [-4.358, 4.62, 3.269], [-6.537, 3.076, 3.269], [0.0, 4.62, 3.269], [-2.179, 3.076, 3.269], [-8.716, 0.0, 5.448], [-10.896, 1.532, 5.448], [-4.358, 0.0, 5.448], [-6.537, 1.532, 5.448], [0.0, 0.0, 5.448], [-2.179, 1.532, 5.448], [-4.319, 4.536, 7.504], [-6.567, 3.152, 7.563], [-8.779, 4.615, 7.611], [-13.056, 4.584, 7.635], [-2.139, 3.017, 7.663], [-10.92, 2.998, 7.735], [-4.416, 0.054, 9.488], [-8.629, 0.091, 9.692], [-6.504, 1.698, 9.752], [-0.006, 6.051, 9.858], [-2.21, 1.501, 9.867], [-10.878, 1.553, 10.08], [-5.112, 5.134, 11.831], [-7.999, 4.949, 11.896], [-0.281, 4.711, 12.198], [-2.344, 2.513, 12.418], [-12.471, 2.002, 12.469], [-5.903, 1.619, 12.465], [-9.324, 2.539, 12.563], [-4.436, 3.335, 13.605], [-1.076, 0.672, 13.714], [-7.941, 0.782, 13.744], [-11.232, 3.579, 13.867], [-2.493, 4.727, 14.971], [-5.796, 5.596, 15.042], [-9.092, 4.814, 15.096], [-3.384, 1.431, 15.146], [-6.746, 2.725, 15.179], [-12.233, 5.68, 15.295], [-10.061, 1.628, 15.33], [-0.292, 2.666, 15.401], [-5.701, 2.624, 18.021], [-12.194, 2.64, 18.126], [-2.436, 1.617, 18.032], [-8.937, 1.589, 18.104], [-6.676, 5.667, 18.022], [-0.189, 5.719, 18.09], [-3.42, 4.683, 17.95], [-9.939, 4.712, 18.056], [-4.567, 0.574, 19.529], [-11.107, 0.563, 19.592], [-1.305, 3.645, 19.556], [-7.848, 3.662, 19.578], [-6.705, 1.602, 21.046], [-0.207, 1.579, 21.091], [-3.438, 2.615, 21.098], [-9.993, 2.615, 21.053], [-5.744, 4.705, 21.096], [-12.225, 4.657, 21.048], [-2.47, 5.678, 21.04], [-8.991, 5.679, 21.219]]}, "structure_relaxed_in_r2scan": {"lattice_angstrom": [[0.0, 6.152, 0.0], [-13.075, 0.0, 0.0], [5.563, -0.1, 41.404]], "species": ["Sn", "Sn", "Sn", "Sn", "Sn", "Sn", "Sn", "Sn", "Pt", "Pt", "Pt", "Pt", "Sn", "Sn", "Sn", "Sn", "Sn", "Sn", "Ga", "Sb", "Ga", "Sb", "Sb", "Ga", "Sb", "Al", "Sb", "Al", "Sb", "Al", "Sb", "Ga", "Ga", "Sb", "Sb", "Ga", "Sb", "Al", "Sb", "Al", "Sb", "Al", "Ga", "Sb", "Ga", "Sb", "Ga", "Sb", "Sb", "Al", "Sb", "Al", "Sb", "Al", "Ga", "Sb", "Ga", "Sb", "Ga", "Sb", "Sb", "Al", "Sb", "Al", "Sb", "Al", "Ga", "Sb", "Ga", "Sb", "Ga", "Sb", "Sb", "Al", "Sb", "Sb", "Al", "Al", "Ga", "Ga", "Sb", "Ga", "Sb", "Sb", "Sb", "Sb", "Sb", "Al", "Al", "Al", "Al", "Pt", "Pt", "Pt", "Pt", "Sn", "Sn", "Sn", "Sn", "Sn", "Sn", "Sn", "Sn", "Sn", "Sn", "Sn", "Sn", "Sn", "Sn", "Sn", "Sn", "Pt", "Pt", "Pt", "Pt", "Sn", "Sn", "Sn", "Sn", "Sn", "Sn", "Sn", "Sn"], "cartesian_positions_angstrom": [[-5.775, 4.629, -17.613], [-1.497, 2.75, -17.594], [-4.645, 1.525, -17.528], [-11.248, 1.744, -17.571], [-8.962, 5.852, -17.515], [-8.018, 2.595, -17.43], [-12.239, 4.911, -17.462], [-2.391, 5.716, -17.222], [-10.09, 3.816, -16.184], [-6.737, 0.508, -16.094], [-3.774, 3.587, -16.064], [-0.3, 0.845, -16.008], [-6.211, 2.651, -14.561], [-8.222, 4.891, -14.542], [-11.678, 2.456, -14.556], [-4.93, 5.407, -14.525], [-1.836, 2.581, -14.504], [-0.107, 5.009, -14.244], [-8.629, 6.105, -12.155], [-10.865, 1.461, -11.974], [-4.408, 0.025, -11.971], [-6.519, 1.598, -11.885], [-2.146, 1.445, -11.898], [-13.023, 6.085, -11.84], [-8.712, 4.689, -9.864], [-10.842, 3.082, -9.838], [-4.348, 4.62, -9.817], [-2.186, 3.074, -9.786], [0.018, 4.555, -9.73], [-6.555, 3.144, -9.746], [-10.88, 1.544, -7.642], [-8.722, 6.153, -7.633], [-4.358, 6.154, -7.63], [-6.542, 1.532, -7.622], [-2.178, 1.52, -7.621], [-13.058, 6.158, -7.61], [-8.716, 4.62, -5.448], [-10.896, 3.076, -5.448], [-4.358, 4.62, -5.448], [-6.537, 3.076, -5.448], [0.0, 4.62, -5.448], [-2.179, 3.076, -5.448], [-8.716, 0.0, -3.269], [-10.896, 1.532, -3.269], [-4.358, 0.0, -3.269], [-6.537, 1.532, -3.269], [0.0, 0.0, -3.269], [-2.179, 1.532, -3.269], [-8.716, 4.62, -1.09], [-10.896, 3.076, -1.09], [-4.358, 4.62, -1.09], [-6.537, 3.076, -1.09], [0.0, 4.62, -1.09], [-2.179, 3.076, -1.09], [-8.716, 0.0, 1.09], [-10.896, 1.532, 1.09], [-4.358, 0.0, 1.09], [-6.537, 1.532, 1.09], [0.0, 0.0, 1.09], [-2.179, 1.532, 1.09], [-8.716, 4.62, 3.269], [-10.896, 3.076, 3.269], [-4.358, 4.62, 3.269], [-6.537, 3.076, 3.269], [0.0, 4.62, 3.269], [-2.179, 3.076, 3.269], [-8.716, 0.0, 5.448], [-10.896, 1.532, 5.448], [-4.358, 0.0, 5.448], [-6.537, 1.532, 5.448], [0.0, 0.0, 5.448], [-2.179, 1.532, 5.448], [-4.323, 4.535, 7.491], [-6.565, 3.148, 7.569], [-8.771, 4.63, 7.612], [-13.07, 4.605, 7.63], [-2.145, 3.018, 7.667], [-10.926, 3.018, 7.733], [-4.434, 0.026, 9.488], [-8.646, 0.112, 9.69], [-6.497, 1.705, 9.765], [-0.034, 6.05, 9.862], [-2.242, 1.492, 9.869], [-10.9, 1.568, 10.08], [-5.133, 5.122, 11.834], [-8.042, 4.977, 11.903], [-0.302, 4.706, 12.2], [-2.347, 2.483, 12.424], [-12.448, 2.012, 12.539], [-5.89, 1.623, 12.478], [-9.3, 2.589, 12.634], [-4.417, 3.316, 13.602], [-1.053, 0.672, 13.717], [-7.937, 0.813, 13.731], [-11.219, 3.581, 13.909], [-2.504, 4.727, 15.014], [-5.811, 5.55, 15.101], [-9.093, 4.864, 15.131], [-3.378, 1.426, 15.142], [-6.701, 2.69, 15.196], [-12.212, 5.692, 15.33], [-10.038, 1.634, 15.383], [-0.267, 2.66, 15.413], [-5.706, 2.613, 18.016], [-12.202, 2.632, 18.12], [-2.458, 1.59, 18.018], [-8.911, 1.576, 18.12], [-6.658, 5.664, 17.996], [-0.183, 5.709, 18.08], [-3.418, 4.683, 17.94], [-9.937, 4.718, 18.031], [-4.572, 0.562, 19.532], [-11.096, 0.574, 19.601], [-1.315, 3.639, 19.553], [-7.831, 3.669, 19.558], [-6.703, 1.587, 21.044], [-0.189, 1.577, 21.1], [-3.434, 2.605, 21.094], [-9.98, 2.648, 21.049], [-5.727, 4.695, 21.084], [-12.232, 4.658, 21.063], [-2.468, 5.698, 21.053], [-8.994, 5.674, 21.181]]}}, {"contact_face": "(111)", "contact_strains_percent": [0.7, -5.6], "area_angstrom2": 107.2, "formula": "Al24Ga24Pt16Sb48Sn52", "electron_barrier_eV": 0.62, "hole_barrier_eV": 0.23, "interface_energy_J_per_m2": 0.5, "rough_electron_barriers_at_the_semiconductors_upper_and_lower_faces_from_the_field_in_its_middle_eV": [0.74, 0.49], "k_mesh": [4, 2, 1], "largest_force_eV_per_angstrom": 0.085, "relaxation_settled": true, "thickest_mixed_layer_angstrom": 0.0, "contact_atoms": 68, "contact_atoms_over_3.6_angstrom_from_the_semiconductors": 48, "structure_from_the_learned_potential": {"lattice_angstrom": [[-8.716, 0.0, 0.0], [-4.358, -12.304, 0.0], [-2.727, 3.195, 41.275]], "species": ["Sn", "Sn", "Sn", "Sn", "Sn", "Sn", "Sn", "Sn", "Sn", "Sn", "Pt", "Pt", "Pt", "Sn", "Sn", "Pt", "Sn", "Sn", "Sb", "Ga", "Ga", "Sb", "Sb", "Ga", "Sb", "Ga", "Sb", "Al", "Al", "Al", "Sb", "Sb", "Sb", "Al", "Ga", "Sb", "Sb", "Sb", "Ga", "Ga", "Sb", "Ga", "Sb", "Al", "Sb", "Al", "Sb", "Al", "Sb", "Al", "Ga", "Sb", "Ga", "Sb", "Ga", "Sb", "Ga", "Sb", "Sb", "Al", "Sb", "Al", "Sb", "Al", "Sb", "Al", "Ga", "Sb", "Ga", "Sb", "Ga", "Sb", "Ga", "Sb", "Sb", "Al", "Sb", "Al", "Sb", "Al", "Sb", "Al", "Ga", "Sb", "Ga", "Sb", "Ga", "Sb", "Ga", "Sb", "Sb", "Sb", "Al", "Sb", "Al", "Sb", "Al", "Al", "Ga", "Sb", "Ga", "Ga", "Sb", "Ga", "Sb", "Sb", "Sb", "Sb", "Al", "Sb", "Sb", "Al", "Al", "Al", "Sn", "Sn", "Sn", "Sn", "Pt", "Pt", "Pt", "Pt", "Sn", "Sn", "Sn", "Sn", "Sn", "Sn", "Sn", "Sn", "Sn", "Sn", "Sn", "Sn", "Sn", "Sn", "Pt", "Pt", "Pt", "Pt", "Sn", "Sn", "Sn", "Sn", "Sn", "Sn", "Sn", "Sn", "Sn", "Sn", "Sn", "Sn", "Sn", "Sn", "Sn", "Sn", "Pt", "Pt", "Pt", "Pt", "Sn", "Sn", "Sn", "Sn"], "cartesian_positions_angstrom": [[-3.669, -6.786, -17.077], [-8.116, -2.654, -16.914], [-10.299, -8.868, -16.942], [-1.591, -0.598, -16.724], [-11.066, -11.923, -15.86], [-8.722, -5.699, -15.81], [-6.549, -7.765, -15.833], [-4.471, -1.61, -15.67], [-5.462, -4.454, -15.264], [-7.904, -10.425, -15.166], [-4.373, -6.782, -14.493], [-7.818, -3.57, -14.428], [-10.373, -9.76, -14.409], [-4.307, -9.408, -14.285], [-1.868, -3.186, -14.182], [-2.535, -0.457, -14.132], [-8.469, -1.041, -13.938], [-10.464, -7.152, -13.901], [-6.032, -10.724, -12.265], [-4.005, -0.28, -12.148], [-4.717, -6.084, -12.166], [-6.976, -4.543, -12.094], [-10.346, -10.76, -11.987], [-9.111, -6.089, -11.779], [-2.544, -4.506, -11.724], [-12.586, -12.115, -11.614], [-4.361, -7.68, -9.961], [-6.515, -9.247, -9.938], [-6.575, -3.104, -9.846], [-10.854, -9.214, -9.842], [-4.39, -1.529, -9.791], [-8.696, -7.706, -9.747], [-8.678, -1.508, -9.67], [-2.194, -2.958, -9.643], [-4.334, -6.215, -7.685], [-6.571, -10.732, -7.688], [-6.476, -4.617, -7.648], [-10.934, -10.725, -7.639], [-8.762, -12.268, -7.622], [-8.654, -6.138, -7.598], [-2.149, -4.65, -7.599], [-4.387, -12.244, -7.554], [-8.716, -7.684, -5.448], [-10.896, -9.228, -5.448], [-4.358, -7.684, -5.448], [-6.537, -9.228, -5.448], [-4.358, -1.532, -5.448], [-6.537, -3.076, -5.448], [-8.716, -1.532, -5.448], [-2.179, -3.076, -5.448], [-8.716, -6.152, -3.269], [-10.896, -10.772, -3.269], [-4.358, -6.152, -3.269], [-6.537, -10.772, -3.269], [-4.358, 0.0, -3.269], [-6.537, -4.62, -3.269], [0.0, 0.0, -3.269], [-2.179, -4.62, -3.269], [-8.716, -7.684, -1.09], [-10.896, -9.228, -1.09], [-4.358, -7.684, -1.09], [-6.537, -9.228, -1.09], [-4.358, -1.532, -1.09], [-6.537, -3.076, -1.09], [-8.716, -1.532, -1.09], [-2.179, -3.076, -1.09], [-8.716, -6.152, 1.09], [-10.896, -10.772, 1.09], [-4.358, -6.152, 1.09], [-6.537, -10.772, 1.09], [-4.358, 0.0, 1.09], [-6.537, -4.62, 1.09], [0.0, 0.0, 1.09], [-2.179, -4.62, 1.09], [-8.716, -7.684, 3.269], [-10.896, -9.228, 3.269], [-4.358, -7.684, 3.269], [-6.537, -9.228, 3.269], [-4.358, -1.532, 3.269], [-6.537, -3.076, 3.269], [-8.716, -1.532, 3.269], [-2.179, -3.076, 3.269], [-8.716, -6.152, 5.448], [-10.896, -10.772, 5.448], [-4.358, -6.152, 5.448], [-6.537, -10.772, 5.448], [-4.358, 0.0, 5.448], [-6.537, -4.62, 5.448], [0.0, 0.0, 5.448], [-2.179, -4.62, 5.448], [-4.333, -7.769, 7.519], [-4.404, -1.536, 7.602], [-2.198, -3.046, 7.607], [-8.681, -7.732, 7.622], [-6.587, -3.068, 7.637], [-8.737, -1.497, 7.651], [-6.517, -9.293, 7.672], [-10.858, -9.298, 7.715], [-4.458, -6.109, 9.548], [-2.207, -4.71, 9.689], [-8.742, -12.247, 9.731], [-8.74, -6.171, 9.776], [-6.565, -4.578, 9.847], [-8.63, -0.006, 9.89], [-6.542, -10.813, 9.888], [-10.882, -10.688, 10.037], [-4.76, -7.895, 11.432], [-4.094, -1.583, 11.776], [-1.935, -3.139, 11.789], [-8.377, -1.748, 11.943], [-8.917, -7.555, 12.029], [-6.924, -9.347, 12.155], [-6.104, -3.312, 12.23], [-11.222, -8.979, 12.321], [-4.425, -6.595, 13.88], [-2.515, -0.481, 13.956], [-4.204, -10.469, 14.085], [-2.333, -4.419, 14.178], [-10.445, -7.156, 14.219], [-5.135, -4.089, 14.365], [-8.585, -0.827, 14.398], [-6.881, -10.208, 14.424], [-9.374, -9.514, 15.128], [-7.46, -3.156, 15.188], [-8.47, -5.966, 15.704], [-6.253, -7.991, 15.768], [-10.803, -12.137, 15.794], [-4.318, -1.953, 15.796], [-2.635, -7.023, 16.76], [-4.828, -4.967, 16.926], [-0.572, -0.83, 16.98], [-7.053, -11.06, 17.01], [-1.685, -3.593, 17.094], [-3.786, -9.709, 17.139], [-6.769, -2.482, 18.17], [-8.91, -8.645, 18.129], [-9.446, -5.868, 18.416], [-11.616, -12.012, 18.514], [-4.024, -2.803, 18.48], [-6.145, -8.92, 18.482], [-4.584, -0.123, 18.714], [-6.77, -6.257, 18.655], [-3.076, -5.135, 19.691], [-5.258, -11.272, 19.718], [-8.623, -3.789, 20.093], [-10.749, -9.902, 20.132], [-2.057, -1.716, 20.136], [-4.208, -7.866, 20.148], [-4.938, -2.695, 21.142], [-7.131, -8.857, 21.102], [-9.322, -6.822, 21.11], [-7.084, -0.612, 21.167], [-6.087, -5.447, 21.506], [-8.27, -11.582, 21.563], [-2.417, -4.303, 22.587], [-4.564, -10.46, 22.602], [-5.195, -7.781, 22.765], [-2.966, -1.606, 22.794], [-8.458, -4.717, 22.725], [-10.595, -10.832, 22.858], [-8.938, -1.937, 23.068], [-11.143, -8.077, 23.124], [-7.586, -7.028, 24.036], [-5.314, -0.819, 24.16]]}, "structure_relaxed_in_r2scan": {"lattice_angstrom": [[-8.716, 0.0, 0.0], [-4.358, -12.304, 0.0], [-2.649, 3.269, 41.3]], "species": ["Sn", "Sn", "Sn", "Sn", "Sn", "Sn", "Sn", "Sn", "Sn", "Sn", "Pt", "Pt", "Pt", "Sn", "Sn", "Pt", "Sn", "Sn", "Sb", "Ga", "Ga", "Sb", "Sb", "Ga", "Sb", "Ga", "Sb", "Al", "Al", "Al", "Sb", "Sb", "Sb", "Al", "Ga", "Sb", "Sb", "Sb", "Ga", "Ga", "Sb", "Ga", "Sb", "Al", "Sb", "Al", "Sb", "Al", "Sb", "Al", "Ga", "Sb", "Ga", "Sb", "Ga", "Sb", "Ga", "Sb", "Sb", "Al", "Sb", "Al", "Sb", "Al", "Sb", "Al", "Ga", "Sb", "Ga", "Sb", "Ga", "Sb", "Ga", "Sb", "Sb", "Al", "Sb", "Al", "Sb", "Al", "Sb", "Al", "Ga", "Sb", "Ga", "Sb", "Ga", "Sb", "Ga", "Sb", "Sb", "Sb", "Al", "Sb", "Al", "Sb", "Al", "Al", "Ga", "Sb", "Ga", "Ga", "Sb", "Ga", "Sb", "Sb", "Sb", "Sb", "Al", "Sb", "Sb", "Al", "Al", "Al", "Sn", "Sn", "Sn", "Sn", "Pt", "Pt", "Pt", "Pt", "Sn", "Sn", "Sn", "Sn", "Sn", "Sn", "Sn", "Sn", "Sn", "Sn", "Sn", "Sn", "Sn", "Sn", "Pt", "Pt", "Pt", "Pt", "Sn", "Sn", "Sn", "Sn", "Sn", "Sn", "Sn", "Sn", "Sn", "Sn", "Sn", "Sn", "Sn", "Sn", "Sn", "Sn", "Pt", "Pt", "Pt", "Pt", "Sn", "Sn", "Sn", "Sn"], "cartesian_positions_angstrom": [[-3.701, -6.839, -17.096], [-8.181, -2.688, -16.924], [-10.333, -8.878, -16.962], [-1.639, -0.68, -16.748], [-11.081, -11.911, -15.868], [-8.674, -5.672, -15.809], [-6.555, -7.795, -15.812], [-4.525, -1.628, -15.68], [-5.505, -4.535, -15.295], [-7.951, -10.522, -15.198], [-4.365, -6.811, -14.482], [-7.79, -3.522, -14.427], [-10.381, -9.73, -14.407], [-4.34, -9.436, -14.326], [-1.851, -3.192, -14.159], [-2.547, -0.52, -14.135], [-8.508, -1.029, -13.914], [-10.467, -7.131, -13.898], [-6.036, -10.724, -12.258], [-4.002, -0.279, -12.147], [-4.682, -6.073, -12.171], [-6.944, -4.531, -12.09], [-10.308, -10.724, -11.97], [-9.069, -6.082, -11.793], [-2.514, -4.505, -11.709], [-12.56, -12.08, -11.627], [-4.37, -7.67, -9.969], [-6.528, -9.248, -9.926], [-6.552, -3.106, -9.839], [-10.859, -9.194, -9.826], [-4.364, -1.523, -9.793], [-8.7, -7.681, -9.745], [-8.641, -1.483, -9.684], [-2.15, -2.942, -9.636], [-4.335, -6.219, -7.685], [-6.565, -10.749, -7.683], [-6.474, -4.627, -7.643], [-10.924, -10.731, -7.638], [-8.756, -12.27, -7.622], [-8.655, -6.132, -7.59], [-2.151, -4.654, -7.602], [-4.373, -12.248, -7.555], [-8.716, -7.684, -5.448], [-10.896, -9.228, -5.448], [-4.358, -7.684, -5.448], [-6.537, -9.228, -5.448], [-4.358, -1.532, -5.448], [-6.537, -3.076, -5.448], [-8.716, -1.532, -5.448], [-2.179, -3.076, -5.448], [-8.716, -6.152, -3.269], [-10.896, -10.772, -3.269], [-4.358, -6.152, -3.269], [-6.537, -10.772, -3.269], [-4.358, 0.0, -3.269], [-6.537, -4.62, -3.269], [0.0, 0.0, -3.269], [-2.179, -4.62, -3.269], [-8.716, -7.684, -1.09], [-10.896, -9.228, -1.09], [-4.358, -7.684, -1.09], [-6.537, -9.228, -1.09], [-4.358, -1.532, -1.09], [-6.537, -3.076, -1.09], [-8.716, -1.532, -1.09], [-2.179, -3.076, -1.09], [-8.716, -6.152, 1.09], [-10.896, -10.772, 1.09], [-4.358, -6.152, 1.09], [-6.537, -10.772, 1.09], [-4.358, 0.0, 1.09], [-6.537, -4.62, 1.09], [0.0, 0.0, 1.09], [-2.179, -4.62, 1.09], [-8.716, -7.684, 3.269], [-10.896, -9.228, 3.269], [-4.358, -7.684, 3.269], [-6.537, -9.228, 3.269], [-4.358, -1.532, 3.269], [-6.537, -3.076, 3.269], [-8.716, -1.532, 3.269], [-2.179, -3.076, 3.269], [-8.716, -6.152, 5.448], [-10.896, -10.772, 5.448], [-4.358, -6.152, 5.448], [-6.537, -10.772, 5.448], [-4.358, 0.0, 5.448], [-6.537, -4.62, 5.448], [0.0, 0.0, 5.448], [-2.179, -4.62, 5.448], [-4.337, -7.758, 7.525], [-4.402, -1.543, 7.59], [-2.195, -3.047, 7.608], [-8.683, -7.727, 7.618], [-6.588, -3.066, 7.636], [-8.736, -1.493, 7.648], [-6.518, -9.283, 7.664], [-10.86, -9.282, 7.704], [-4.464, -6.108, 9.556], [-2.209, -4.721, 9.68], [-8.727, -12.259, 9.706], [-8.736, -6.174, 9.77], [-6.572, -4.579, 9.844], [-8.65, -0.011, 9.884], [-6.547, -10.812, 9.875], [-10.882, -10.718, 10.003], [-4.754, -7.903, 11.449], [-4.117, -1.587, 11.762], [-1.952, -3.137, 11.762], [-8.4, -1.751, 11.926], [-8.924, -7.553, 12.036], [-6.935, -9.379, 12.16], [-6.125, -3.331, 12.232], [-11.198, -9.04, 12.235], [-4.426, -6.61, 13.885], [-2.546, -0.512, 13.941], [-4.169, -10.453, 14.099], [-2.37, -4.43, 14.157], [-10.444, -7.129, 14.256], [-5.208, -4.154, 14.369], [-8.614, -0.809, 14.394], [-6.884, -10.259, 14.42], [-9.361, -9.498, 15.123], [-7.49, -3.13, 15.17], [-8.449, -5.991, 15.748], [-6.23, -8.056, 15.782], [-10.819, -12.129, 15.799], [-4.37, -2.013, 15.793], [-2.64, -6.97, 16.786], [-4.827, -4.947, 16.932], [-0.589, -0.807, 16.976], [-7.063, -11.057, 17.027], [-1.708, -3.602, 17.056], [-3.767, -9.684, 17.14], [-6.779, -2.446, 18.156], [-8.915, -8.647, 18.12], [-9.428, -5.861, 18.451], [-11.643, -11.999, 18.53], [-4.029, -2.767, 18.494], [-6.147, -8.911, 18.517], [-4.604, -0.081, 18.75], [-6.757, -6.238, 18.682], [-3.052, -5.085, 19.7], [-5.283, -11.264, 19.742], [-8.605, -3.786, 20.119], [-10.754, -9.897, 20.14], [-2.059, -1.733, 20.169], [-4.202, -7.844, 20.166], [-4.924, -2.656, 21.134], [-7.115, -8.854, 21.116], [-9.291, -6.789, 21.141], [-7.072, -0.579, 21.164], [-6.056, -5.411, 21.528], [-8.283, -11.605, 21.577], [-2.384, -4.302, 22.548], [-4.569, -10.445, 22.588], [-5.166, -7.736, 22.778], [-2.94, -1.6, 22.822], [-8.425, -4.685, 22.753], [-10.597, -10.814, 22.871], [-8.908, -1.924, 23.097], [-11.13, -8.058, 23.148], [-7.579, -7.008, 24.068], [-5.263, -0.775, 24.231]]}}, {"contact_face": "(110)", "contact_strains_percent": [-0.9, -4.4], "area_angstrom2": 80.4, "formula": "Al21Ga18Pt10Sb39Sn36", "electron_barrier_eV": 0.46, "hole_barrier_eV": 0.38, "interface_energy_J_per_m2": 0.52, "k_mesh": [4, 2, 1], "largest_force_eV_per_angstrom": 0.056, "relaxation_settled": true, "thickest_mixed_layer_angstrom": 0.0, "contact_atoms": 46, "contact_atoms_over_3.6_angstrom_from_the_semiconductors": 30, "structure_from_the_learned_potential": {"lattice_angstrom": [[0.0, 6.152, 0.0], [-13.075, 0.0, 0.0], [-3.67, -0.001, 41.795]], "species": ["Sn", "Sn", "Pt", "Pt", "Sn", "Sn", "Sn", "Sn", "Pt", "Sn", "Sn", "Sn", "Sn", "Pt", "Sb", "Al", "Al", "Al", "Sb", "Sb", "Sb", "Sb", "Sb", "Ga", "Ga", "Ga", "Al", "Sb", "Sb", "Al", "Al", "Sb", "Sb", "Sb", "Ga", "Sb", "Ga", "Ga", "Sb", "Al", "Sb", "Al", "Sb", "Al", "Ga", "Sb", "Ga", "Sb", "Ga", "Sb", "Sb", "Al", "Sb", "Al", "Sb", "Al", "Ga", "Sb", "Ga", "Sb", "Ga", "Sb", "Sb", "Al", "Sb", "Al", "Sb", "Al", "Ga", "Sb", "Ga", "Sb", "Ga", "Sb", "Sb", "Sb", "Sb", "Al", "Al", "Al", "Ga", "Ga", "Ga", "Sb", "Sb", "Sb", "Sb", "Sb", "Al", "Al", "Al", "Sb", "Pt", "Sn", "Sn", "Sn", "Sn", "Pt", "Sn", "Sn", "Sn", "Sn", "Pt", "Pt", "Sn", "Sn", "Sn", "Sn", "Sn", "Sn", "Sn", "Sn", "Sn", "Sn", "Pt", "Pt", "Sn", "Sn", "Sn", "Sn", "Sn", "Sn", "Sn", "Sn"], "cartesian_positions_angstrom": [[-9.091, 1.317, -18.781], [-2.601, 1.155, -19.06], [-7.337, 5.421, -19.127], [-0.752, 5.314, -19.103], [-9.647, 4.385, -17.836], [-3.124, 4.235, -17.772], [-6.383, 3.49, -17.382], [0.068, 3.3, -17.381], [-2.158, 2.035, -16.537], [-7.005, 0.265, -16.356], [-0.331, 0.1, -16.367], [-10.483, 0.482, -15.952], [-4.068, 0.3, -15.993], [-8.641, 2.425, -16.23], [-8.774, 4.958, -14.077], [-2.198, 2.903, -14.266], [-10.569, 2.977, -14.404], [-6.821, 3.116, -14.442], [-13.005, 4.388, -14.112], [-4.398, 4.46, -13.963], [-2.171, 1.443, -12.026], [-10.905, 1.619, -12.05], [-6.533, 1.625, -12.112], [-13.016, 6.101, -12.024], [-4.407, 6.133, -11.917], [-8.719, 0.162, -11.795], [-2.17, 3.049, -9.866], [-0.003, 4.624, -9.8], [-8.707, 4.619, -9.769], [-10.909, 3.1, -9.822], [-6.52, 3.086, -9.86], [-4.35, 4.612, -9.752], [-2.175, 1.559, -7.641], [-10.893, 1.546, -7.643], [-8.711, 6.168, -7.607], [-6.535, 1.554, -7.656], [-0.006, 6.164, -7.623], [-4.353, 6.173, -7.604], [-8.716, 4.62, -5.448], [-10.896, 3.076, -5.448], [-4.358, 4.62, -5.448], [-6.537, 3.076, -5.448], [0.0, 4.62, -5.448], [-2.179, 3.076, -5.448], [-8.716, 0.0, -3.269], [-10.896, 1.532, -3.269], [-4.358, 0.0, -3.269], [-6.537, 1.532, -3.269], [0.0, 0.0, -3.269], [-2.179, 1.532, -3.269], [-8.716, 4.62, -1.09], [-10.896, 3.076, -1.09], [-4.358, 4.62, -1.09], [-6.537, 3.076, -1.09], [0.0, 4.62, -1.09], [-2.179, 3.076, -1.09], [-8.716, 0.0, 1.09], [-10.896, 1.532, 1.09], [-4.358, 0.0, 1.09], [-6.537, 1.532, 1.09], [0.0, 0.0, 1.09], [-2.179, 1.532, 1.09], [-8.716, 4.62, 3.269], [-10.896, 3.076, 3.269], [-4.358, 4.62, 3.269], [-6.537, 3.076, 3.269], [0.0, 4.62, 3.269], [-2.179, 3.076, 3.269], [-8.716, 0.0, 5.448], [-10.896, 1.532, 5.448], [-4.358, 0.0, 5.448], [-6.537, 1.532, 5.448], [0.0, 0.0, 5.448], [-2.179, 1.532, 5.448], [-4.362, 4.583, 7.58], [-13.085, 4.594, 7.598], [-8.714, 4.605, 7.621], [-2.195, 3.054, 7.659], [-10.883, 3.08, 7.628], [-6.55, 3.025, 7.67], [-0.0, 0.138, 9.621], [-4.312, 6.11, 9.739], [-8.773, 6.081, 9.842], [-2.186, 1.601, 9.92], [-10.885, 1.596, 9.855], [-6.544, 1.425, 9.836], [-4.321, 4.437, 11.784], [-8.775, 4.371, 11.93], [-1.906, 3.097, 12.246], [-11.203, 2.96, 12.201], [-6.521, 2.882, 12.078], [-13.014, 4.934, 11.913], [-0.08, 2.43, 14.026], [-4.641, 0.281, 13.81], [-11.299, 0.492, 13.769], [-8.38, 0.091, 14.183], [-1.706, 0.263, 14.165], [-6.548, 2.022, 14.35], [-8.766, 3.294, 15.212], [-2.326, 3.485, 15.208], [-5.582, 4.22, 15.59], [-12.135, 4.381, 15.644], [-7.945, 5.312, 16.926], [-1.364, 5.422, 16.938], [-6.106, 1.159, 16.88], [-12.691, 1.321, 16.584], [-3.19, 1.292, 17.156], [-9.77, 1.236, 17.22], [-3.734, 4.334, 18.045], [-10.287, 4.32, 18.058], [-0.597, 3.37, 18.61], [-7.158, 3.328, 18.648], [-1.097, 0.255, 19.546], [-7.658, 0.239, 19.55], [-2.893, 2.309, 19.776], [-9.472, 2.307, 19.832], [-4.715, 0.246, 20.063], [-11.278, 0.259, 20.064], [-5.208, 3.328, 20.97], [-11.771, 3.366, 20.996], [-2.088, 4.323, 21.553], [-8.641, 4.333, 21.568], [-2.608, 1.246, 22.395], [-9.188, 1.298, 22.458]]}, "structure_relaxed_in_r2scan": {"lattice_angstrom": [[0.0, 6.152, 0.0], [-13.075, 0.0, 0.0], [-3.655, -0.036, 41.766]], "species": ["Sn", "Sn", "Pt", "Pt", "Sn", "Sn", "Sn", "Sn", "Pt", "Sn", "Sn", "Sn", "Sn", "Pt", "Sb", "Al", "Al", "Al", "Sb", "Sb", "Sb", "Sb", "Sb", "Ga", "Ga", "Ga", "Al", "Sb", "Sb", "Al", "Al", "Sb", "Sb", "Sb", "Ga", "Sb", "Ga", "Ga", "Sb", "Al", "Sb", "Al", "Sb", "Al", "Ga", "Sb", "Ga", "Sb", "Ga", "Sb", "Sb", "Al", "Sb", "Al", "Sb", "Al", "Ga", "Sb", "Ga", "Sb", "Ga", "Sb", "Sb", "Al", "Sb", "Al", "Sb", "Al", "Ga", "Sb", "Ga", "Sb", "Ga", "Sb", "Sb", "Sb", "Sb", "Al", "Al", "Al", "Ga", "Ga", "Ga", "Sb", "Sb", "Sb", "Sb", "Sb", "Al", "Al", "Al", "Sb", "Pt", "Sn", "Sn", "Sn", "Sn", "Pt", "Sn", "Sn", "Sn", "Sn", "Pt", "Pt", "Sn", "Sn", "Sn", "Sn", "Sn", "Sn", "Sn", "Sn", "Sn", "Sn", "Pt", "Pt", "Sn", "Sn", "Sn", "Sn", "Sn", "Sn", "Sn", "Sn"], "cartesian_positions_angstrom": [[-9.089, 1.409, -18.674], [-2.562, 1.232, -19.012], [-7.376, 5.486, -19.054], [-0.767, 5.334, -19.106], [-9.676, 4.416, -17.848], [-3.109, 4.343, -17.716], [-6.302, 3.558, -17.343], [0.046, 3.296, -17.448], [-2.162, 2.118, -16.495], [-6.997, 0.318, -16.364], [-0.383, 0.127, -16.422], [-10.574, 0.611, -15.99], [-4.072, 0.393, -15.911], [-8.597, 2.535, -16.107], [-8.781, 4.868, -14.331], [-2.236, 2.917, -14.223], [-10.691, 2.905, -14.348], [-6.703, 3.043, -14.39], [-13.029, 4.408, -14.148], [-4.407, 4.501, -13.936], [-2.163, 1.441, -11.997], [-10.866, 1.553, -12.017], [-6.539, 1.568, -12.083], [-13.009, 6.095, -12.036], [-4.389, 6.137, -11.875], [-8.696, 0.032, -11.892], [-2.16, 3.044, -9.843], [0.01, 4.611, -9.816], [-8.71, 4.589, -9.788], [-10.899, 3.066, -9.806], [-6.528, 3.061, -9.839], [-4.354, 4.593, -9.741], [-2.172, 1.535, -7.631], [-10.896, 1.521, -7.629], [-8.712, 6.152, -7.621], [-6.534, 1.527, -7.643], [-0.003, 6.144, -7.631], [-4.35, 6.156, -7.602], [-8.716, 4.62, -5.448], [-10.896, 3.076, -5.448], [-4.358, 4.62, -5.448], [-6.537, 3.076, -5.448], [0.0, 4.62, -5.448], [-2.179, 3.076, -5.448], [-8.716, 0.0, -3.269], [-10.896, 1.532, -3.269], [-4.358, 0.0, -3.269], [-6.537, 1.532, -3.269], [0.0, 0.0, -3.269], [-2.179, 1.532, -3.269], [-8.716, 4.62, -1.09], [-10.896, 3.076, -1.09], [-4.358, 4.62, -1.09], [-6.537, 3.076, -1.09], [0.0, 4.62, -1.09], [-2.179, 3.076, -1.09], [-8.716, 0.0, 1.09], [-10.896, 1.532, 1.09], [-4.358, 0.0, 1.09], [-6.537, 1.532, 1.09], [0.0, 0.0, 1.09], [-2.179, 1.532, 1.09], [-8.716, 4.62, 3.269], [-10.896, 3.076, 3.269], [-4.358, 4.62, 3.269], [-6.537, 3.076, 3.269], [0.0, 4.62, 3.269], [-2.179, 3.076, 3.269], [-8.716, 0.0, 5.448], [-10.896, 1.532, 5.448], [-4.358, 0.0, 5.448], [-6.537, 1.532, 5.448], [0.0, 0.0, 5.448], [-2.179, 1.532, 5.448], [-4.36, 4.582, 7.573], [-13.08, 4.588, 7.612], [-8.724, 4.613, 7.633], [-2.182, 3.052, 7.655], [-10.889, 3.066, 7.632], [-6.559, 3.037, 7.662], [-0.016, 0.023, 9.721], [-4.326, 6.128, 9.705], [-8.778, 6.085, 9.86], [-2.175, 1.559, 9.902], [-10.92, 1.544, 9.841], [-6.552, 1.435, 9.819], [-4.307, 4.486, 11.762], [-8.76, 4.396, 11.972], [-2.01, 3.028, 12.214], [-11.096, 2.894, 12.175], [-6.48, 2.903, 12.052], [-13.01, 4.855, 12.157], [-0.115, 2.516, 13.93], [-4.638, 0.374, 13.739], [-11.209, 0.595, 13.815], [-8.326, 0.106, 14.253], [-1.713, 0.299, 14.193], [-6.547, 2.098, 14.323], [-8.757, 3.271, 15.277], [-2.412, 3.538, 15.167], [-5.603, 4.323, 15.544], [-12.114, 4.396, 15.674], [-7.946, 5.306, 16.937], [-1.338, 5.463, 16.885], [-6.152, 1.206, 16.84], [-12.701, 1.388, 16.499], [-3.218, 1.322, 17.108], [-9.787, 1.234, 17.273], [-3.712, 4.375, 18.002], [-10.31, 4.352, 18.106], [-0.58, 3.411, 18.58], [-7.168, 3.333, 18.676], [-1.086, 0.293, 19.494], [-7.657, 0.274, 19.517], [-2.888, 2.345, 19.707], [-9.486, 2.343, 19.889], [-4.716, 0.273, 20.079], [-11.287, 0.29, 20.101], [-5.206, 3.33, 20.921], [-11.794, 3.407, 21.014], [-2.061, 4.351, 21.486], [-8.657, 4.37, 21.592], [-2.586, 1.23, 22.32], [-9.154, 1.312, 22.487]]}}], "notes_on_the_results": {"notes": ["the search could add or remove atoms at the chemical potentials given, as if from a reservoir, and the interface energy includes what that gained; had the two crystals been their only source, with pure elements left over or the alloy's proportions shifted, the same cells would give 0.64 J/m², or less if those elements reacted in turn"]}, "run_times": ["structure search with the learned potential PET-MAD, 8 runs (110 to 178 atoms): 455 to 976 s each on 16 vCPUs (AMD EPYC, Intel Xeon).", "r²SCAN relaxation in our DFT code, 3 runs (123 to 124 atoms): 116 to 237 s each on 16 vCPUs (AMD EPYC, Intel Xeon).", "r²SCAN single point in our DFT code (124 atoms): 539 s on 16 vCPUs (AMD EPYC).", "r²SCAN single point in our DFT code, 2 runs (123 to 124 atoms): 102 to 106 s each on 16 vCPUs (AMD EPYC).", "r²SCAN relaxation in our DFT code (164 atoms): 116 s on 60 vCPUs (AMD EPYC).", "r²SCAN single point in our DFT code (164 atoms): 217 s on 60 vCPUs (Intel Xeon)."]}